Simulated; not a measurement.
{"material": "amorphous Si₁₈Sb₁₇Ge₁₀Se₃₉S₁₅.₉", "family": "chalcogenide glasses", "design": {"Ge": 10, "As": 0, "Sb": 17, "Si": 18, "Ga": 0, "chalcogens": {"Se": 71, "S": 29}}, "nominal_atomic_percent": {"Si": 18, "Sb": 17, "Ge": 10, "Se": 39.05, "S": 15.95}, "method": "A learned potential (a NEP fitted to r²SCAN-D3) cooled 16 melts of about 400 atoms from 1400 K at 0.5 K/ps in LAMMPS. The melts were cooled under 0.1 GPa, which was then released. The densities and neighbours are the potential's, at 300 K, over the 16 that stayed amorphous. The mean coordination counts an atom's neighbours, which lie within 1.18 times the sum of the covalent radii. The neighbours are counted in the same way. The rest are means over small cells, which the potential quenched faster. r²SCAN-D3 in the DFT code relaxed the atoms without spin, in a cell whose volume the potential had set, and HSE06 was run on the result. A gap lies between a cell's highest filled and lowest empty levels at Γ. The gap without tail states leaves about four orbitals per hundred atoms out of each band. The formation energy is from the elements' crystals, with no correction. The quench is many orders of magnitude faster than any real melt's, and the glass has no hydrogen or pores, so a deposited film may be denser or lighter. This composition may crystallise or unmix when it is really melted. In tests r²SCAN-D3 lowered the potential's resting cells by 20 to 75 meV/atom, so the potential's structures are approximate.", "check_against_measurements": {"summary": "This method's density was compared with 44 bulk chalcogenide glasses. It was 5% low on average and 12% low at worst, and a change between any two was off by 4.4% (root mean square). Between like glasses of one series it did no better than keeping the volume of an atom constant. The error follows the composition, for a reason that is unchecked. Ge–As–Se glasses with at most 25% Ge and at least 60% Se were 6 to 10% too light and GeS₂ 12%, while selenides with 33 to 40% Ge were within 2%, glasses with Ga within about 3%, and tellurides 0 to 5% too light. The number density is the same quantity over the known mean mass, so it has the same errors. No deposited film was compared, and nor was any gap, formation energy or coordination number.", "properties": {"density": {"bar": "met", "least_change_taken_as_resolved": "13%"}, "number density": {"bar": "met", "least_change_taken_as_resolved": "13%"}}}, "density_g_per_cm3": {"mean": 3.754, "standard_error": 0.014}, "atoms_per_nm3": {"mean": 32.776, "standard_error": 0.12}, "mean_coordination": {"mean": 2.767, "standard_error": 0.004}, "formation_energy_ev_per_atom": {"mean": -0.296, "standard_error": 0.003}, "r2scan_gap_ev": {"mean": 0.998, "standard_error": 0.087}, "r2scan_gap_without_tail_states_ev": {"mean": 1.77, "standard_error": 0.046}, "hse06_gap_ev": {"mean": 1.355, "standard_error": 0.104}, "hse06_gap_without_tail_states_ev": {"mean": 2.183, "standard_error": 0.046}, "each_glass_density_g_per_cm3": [3.824, 3.752, 3.771, 3.79, 3.792, 3.685, 3.663, 3.68, 3.814, 3.695, 3.718, 3.808, 3.713, 3.807, 3.736, 3.81], "neighbours": {"Ge": {"Ge": {"number": 0.431, "distance_angstrom": 2.525}, "Sb": {"number": 0.817, "distance_angstrom": 2.727}, "Si": {"number": 0.014, "distance_angstrom": 2.444}, "S": {"number": 0.298, "distance_angstrom": 2.335}, "Se": {"number": 2.053, "distance_angstrom": 2.475}}, "Sb": {"Ge": {"number": 0.481, "distance_angstrom": 2.727}, "Sb": {"number": 1.526, "distance_angstrom": 2.941}, "Si": {"number": 0.015, "distance_angstrom": 2.646}, "S": {"number": 0.147, "distance_angstrom": 2.504}, "Se": {"number": 1.003, "distance_angstrom": 2.661}}, "Si": {"Ge": {"number": 0.008, "distance_angstrom": 2.444}, "Sb": {"number": 0.014, "distance_angstrom": 2.646}, "Si": {"number": 0.016, "distance_angstrom": 2.439}, "S": {"number": 1.48, "distance_angstrom": 2.145}, "Se": {"number": 2.49, "distance_angstrom": 2.29}}, "S": {"Ge": {"number": 0.187, "distance_angstrom": 2.335}, "Sb": {"number": 0.157, "distance_angstrom": 2.504}, "Si": {"number": 1.67, "distance_angstrom": 2.145}}, "Se": {"Ge": {"number": 0.526, "distance_angstrom": 2.475}, "Sb": {"number": 0.437, "distance_angstrom": 2.661}, "Si": {"number": 1.148, "distance_angstrom": 2.29}}}, "small_cells": {"asked": 6, "relaxed": 6, "with_hse06": 6, "whose_relaxation_ended_early": 0, "with_crystalline_order": 0}, "run_times": ["a learned potential's quench at 0.5 K/ps in LAMMPS, 4 melts to a run, 4 runs (400 to 401 atoms): 4,501 to 5,029 s each on 4 vCPUs (Intel Xeon).", "a learned potential's quench of 6 small cells in LAMMPS (82 atoms): 260 s on 4 vCPUs (AMD EPYC).", "r²SCAN-D3 relaxation, 6 runs (80 to 82 atoms): 63 to 196 s each on 16 vCPUs (AMD EPYC, Intel Xeon).", "r²SCAN-D3 single point, 6 runs (80 to 82 atoms): 12 to 20 s each on 16 vCPUs (AMD EPYC, Intel Xeon).", "HSE06 single point, 6 runs (80 to 82 atoms): 34 to 76 s each on 16 vCPUs (AMD EPYC, Intel Xeon)."]}